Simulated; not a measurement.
{"title": "Selective deposition: the packing of a layer of Si(nBu)(OH)₃ [butyltrihydroxysilane] on amorphous Al₂O₃ with 7.2 OH per nm²", "series": [{"series": "Selective deposition: a layer of Si(nBu)(OH)₃ [butyltrihydroxysilane] on each surface", "what_changes": "the surface"}, {"series": "Selective deposition: a layer of each inhibitor on amorphous Al₂O₃ with 7.2 OH per nm²", "what_changes": "the inhibitor"}], "layer": "a layer of SiC₄H₁₁O₂ from Si(nBu)(OH)₃, held by Si–O and O–Al bonds, in place of some of the face's H", "equation": "Si(nBu)(OH)₃ + H* → SiC₄H₁₁O₂* + H₂O", "notation": "A star marks what is bound to the surface.", "method": {"slab": "The slab was cut from a glass that the learned potential PET-MAD-S 1.6 quenched from the melt, and that r²SCAN+rVV10 relaxed to zero stress. Its lower part is held, and carries three split water molecules. That potential placed the water, and annealed the slab, and r²SCAN+rVV10 then chose among several forms. For this record DFT relaxed all but the 52 held atoms of the slab's 111 (Al₃₆H₁₄O₆₁), in a periodic cell of 10.36 by 10.70 Å at 90° (1.11 nm²) that is 32.5 Å high.", "dft": "Plane-wave PAW DFT, with a cutoff of 540 eV (around which the plane waves fade out), the Γ point alone, Gaussian smearing of 0.01 eV and a dipole correction. Each gas is one molecule in a box, at the same cutoff. Structures were converged on r²SCAN+rVV10's own forces, nearly always to 0.04 eV/Å, and to 0.1 unless a doubt says otherwise, by our optimiser, in which a learned potential only chooses the next point. Each energy is then a single point with a search for lower electronic states, magnetic ones included. The values in HSE06-D3(BJ), optB88-vdW, rev-vdW-DF2 and ωB97M-V are such single points on r²SCAN+rVV10's structures, and not those methods' own minima or saddles.", "form": "Its form is the product of a first reaction on the clean face: exchange of its OH with the face's O–H. Our rule on r²SCAN+rVV10's rates picked it as the likeliest to last, of the forms that were calculated.", "search": "Molecules were added one at a time, from 405 starts in all, which the potential PET-MAD (PET-MAD-S 1.6, learned from r²SCAN without spin), with D3(BJ) added, relaxed and ranked. In that search each took the lowest site that was left, and the earlier ones kept theirs, though DFT may have preferred other sites at each coverage. The best were also annealed from 450 K with a second learned potential. At each listed coverage DFT took a few steps from the best few of each search, and relaxed the lowest. A lower packing may exist.", "lower_forms": "In r²SCAN+rVV10, the search for a precursor's reactions on this layer found the cell with 3 molecules 0.05 eV lower and the layer with a hole 0.23 eV lower. In r²SCAN+rVV10, the search for a molecule's loss from this layer found the cell with 4 molecules 0.11 eV lower. DFT relaxed each such form, in which molecules or protons have moved. The energies below are the lowest forms', but the structures, their other properties and the run times are the first search's."}, "known_errors": ["This method's transition states missed our check against measurements: r²SCAN+rVV10 put 18 of 19, mostly of small molecules on silicon and metals, lower against the gas than experiments do, and was off by 0.38 eV on average (76% of their mean size, or 3.7 decades in a rate at 250 °C), and rev-vdW-DF2 by 0.30 eV (59%). A second check judged r²SCAN+rVV10's mean errors by pass marks that we fixed beforehand. Its measurements are mostly of small molecules, and its desorptions mostly of weakly bound ones, near 200 K. The 55 free-energy barriers to desorption from metals were 22% off, mostly too high, which passes, but is no better than guessing one value for all (rev-vdW-DF2 was 30% off, mostly too low, and misses). Without Au and Ag r²SCAN+rVV10's error is 32%, which would miss. The 31 on bare oxides and graphite were 18% off, which passes (rev-vdW-DF2 was 29% off, and misses). The 20 prefactors of desorption were 1.5 decades off, mostly too high, which only just passes, but is no better than guessing one value for all. The 16 free-energy barriers to a first reaction on metals were 26% off, mostly too low, which misses (rev-vdW-DF2 was 26% off, mostly too low, and misses). The 14 free-energy barriers to a layer's decomposition on metals were 51% off, mostly too high, which misses, and is no better than guessing one value for all (rev-vdW-DF2 was 50% off, and misses). The worst was four times too high, in a perfect layer that left its fragments no free site, and 3 more layers gave no value. The 10 chances that a precursor reacts at a collision were 4.2 decades off, too high in 8, which misses, and is no better than guessing one value for all (rev-vdW-DF2 was 4.0 decades off, too high in 8, and misses). About half of those references are our estimates from the dose that saturates a face, whereas the calculation is for its best site. The 12 chances that H₂ or CH₄ reacts at a collision with a metal were 1.6 decades off, too high in 12, which passes (rev-vdW-DF2 was 1.0 decades off, too high in 10, and passes). The 43 full layers' densities were 27% off, which misses. On metals the outcome was right for 42 of 43 molecules that react on heating, and 18 of 27 that leave whole, which misses. Another 5 of its slowest cases hadn't ended. No rate was checked for a precursor of Mo, Ru or Hf, on a native oxide, or for any precursor on a layer.", "Of 30 random early layers that were searched again, twice as hard and from another seed, 28 (nine on conductors) were compared in r²SCAN+rVV10, as the other two had since been given another form. The full layer's count changed in 10 (36%), by one molecule in seven and by two in three, so its density is rough. At the same coverage the mean energy of adding moved by 0.05 eV on average (4% of its mean size), either way. The first molecule's moved by over 0.1 eV in five, and by 0.69 eV (32%) at most.", "This is one patch of 1.1 nm² of one glass, whose sites differ from each other and from other patches'.", "Every molecule takes one form, that of the first on the clean face, and counts only if it lies about as close to the face as that. Later reactions, such as further bonds to the face or cross-links, are left out, as are the barriers to adding each molecule. The cell holds a whole number of molecules, so the density comes in steps of 0.90 per nm². A real layer has disorder and gaps that so small a cell can't show.", "Energies are electronic ones, extrapolated to no smearing, with no zero-point, thermal or entropy terms and no spin–orbit coupling. They hold for this slab and coverage, and the slab's size wasn't varied for this case.", "These are calculated steps on ideal slabs, and no forecast of whether or where a film grows, even where the methods agree. A rule that we built on such steps called 22 of 50 published cases of selective deposition rightly (44%), where always saying “no selectivity” gets 25.", "The Al₂O₃ slab isn't in its lowest form. The values here count from the slab as it was prepared, unless they say otherwise."], "doubts": ["Some of these results are doubtful; see the notes after them."], "coverages": {"about": "An energy of adding is the equation's, for each molecule that was added since the row before, and is negative where that is favourable. Heights are those of each molecule's top atom above the clean face's four highest heavy atoms. The hidden share and the widest opening (a circle's diameter) are of the molecules' van der Waals spheres, seen from straight above. The spacing is the mean distance to the nearest molecule's foot. Charges are Bader's, for each molecule's largest fragment. All but the energies are r²SCAN+rVV10's.", "in_order": [{"molecules": 0, "per_nm2": 0.0, "protons_on_the_face": {"O–H": 8}, "dipole_e_Å": -0.24, "levels_from_the_vacuum_eV": {"highest_filled": -6.72, "lowest_empty": -2.13}}, {"molecules": 1, "per_nm2": 0.9, "energy_of_adding_eV": {"r²SCAN+rVV10": -1.3, "rev-vdW-DF2": -1.07, "optB88-vdW": -1.26, "HSE06-D3(BJ)": -1.36, "ωB97M-V": -1.38}, "bonds_to_the_face": {"Si–O": {"for_each_molecule": 2.0, "mean_Å": 1.8}, "O–Al": {"for_each_molecule": 1.0, "mean_Å": 2.04}}, "hydrogen_bonds": {"the face's O–H to its O": {"for_each_molecule": 1.0, "mean_Å": 2.03}, "its O–H to the face's O": {"for_each_molecule": 2.0, "mean_Å": 2.09}}, "heights_Å": [3.3], "spacing_Å": 10.4, "hidden_share": 0.37, "widest_opening_Å": 6.2, "charge_e": 0.79, "protons_on_the_face": {"O–H": 7}, "dipole_e_Å": 0.1, "levels_from_the_vacuum_eV": {"highest_filled": -6.22, "lowest_empty": -1.59}}, {"molecules": 2, "per_nm2": 1.8, "bonds_to_the_face": {"Si–O": {"for_each_molecule": 1.5, "mean_Å": 1.74}, "O–Al": {"for_each_molecule": 0.5, "mean_Å": 2.02}}, "hydrogen_bonds": {"the face's O–H to its O": {"for_each_molecule": 0.5, "mean_Å": 2.05}, "its O–H to the face's O": {"for_each_molecule": 1.0, "mean_Å": 2.22}}, "heights_Å": [3.5, 6.3], "spacing_Å": 3.7, "hidden_share": 0.59, "widest_opening_Å": 4.6, "charge_e": 0.81, "protons_on_the_face": {"O–H": 6}, "dipole_e_Å": -0.12, "levels_from_the_vacuum_eV": {"highest_filled": -6.57, "lowest_empty": -1.93}}, {"molecules": 3, "per_nm2": 2.7, "bonds_to_the_face": {"Si–O": {"for_each_molecule": 1.3, "mean_Å": 1.72}, "O–Al": {"for_each_molecule": 0.3, "mean_Å": 1.99}}, "hydrogen_bonds": {"the face's O–H to its O": {"for_each_molecule": 0.3, "mean_Å": 1.8}, "its O–H to the face's O": {"for_each_molecule": 1.0, "mean_Å": 2.08}}, "heights_Å": [3.6, 3.9, 6.4], "spacing_Å": 4.2, "hidden_share": 0.89, "widest_opening_Å": 2.0, "charge_e": 0.82, "protons_on_the_face": {"O–H": 5}, "dipole_e_Å": -0.26, "levels_from_the_vacuum_eV": {"highest_filled": -6.81, "lowest_empty": -2.15}}, {"molecules": 4, "per_nm2": 3.6, "is": "the full layer", "bonds_to_the_face": {"Si–O": {"for_each_molecule": 1.2, "mean_Å": 1.7}, "O–Al": {"for_each_molecule": 0.2, "mean_Å": 2.0}}, "hydrogen_bonds": {"the face's O–H to its O": {"for_each_molecule": 0.5, "mean_Å": 1.76}, "its O–H to the face's O": {"for_each_molecule": 0.5, "mean_Å": 2.1}}, "heights_Å": [3.1, 6.2, 6.7, 7.0], "spacing_Å": 4.1, "hidden_share": 0.94, "widest_opening_Å": 1.1, "charge_e": 0.83, "protons_on_the_face": {"O–H": 4}, "dipole_e_Å": 0.01, "levels_from_the_vacuum_eV": {"highest_filled": -6.36, "lowest_empty": -1.69}}, {"molecules": 5, "per_nm2": 4.5, "is": "one more than the full layer", "energy_of_adding": "In r²SCAN+rVV10 it's -0.27 eV between the first search's packings, and -0.15 between the lowest forms found. What lowered one of the two cells may lower the other too, so it probably lies between those.", "bonds_to_the_face": {"Si–O": {"for_each_molecule": 1.0, "mean_Å": 1.64}, "O–Al": {"for_each_molecule": 0.2, "mean_Å": 2.12}}, "hydrogen_bonds": {"the face's O–H to its O": {"for_each_molecule": 0.2, "mean_Å": 1.82}, "its O–H to the face's O": {"for_each_molecule": 0.6, "mean_Å": 2.11}}, "heights_Å": [5.9, 6.5, 6.6, 7.1, 7.6], "spacing_Å": 4.2, "hidden_share": 0.98, "widest_opening_Å": 0.9, "charge_e": 0.82, "protons_on_the_face": {"O–H": 3}, "dipole_e_Å": -0.16, "levels_from_the_vacuum_eV": {"highest_filled": -6.53, "lowest_empty": -1.96}}]}, "full_layer": {"criterion": "By our own criterion the layer is full once further molecules would each gain over 0.9 eV less than the first, on average. That includes 0.2 eV, as its first molecule lies deeper than in the separate calculation on the clean face. The rest is, roughly and within bounds of our own, how much more weakly a molecule could bind and still be taken up and stay at 200 °C.", "molecules": 4, "per_nm2": 3.6, "count_by_each_method_among_the_listed_coverages": {"r²SCAN+rVV10": 4, "rev-vdW-DF2": 4, "optB88-vdW": 4, "HSE06-D3(BJ)": 4, "ωB97M-V": 4}}, "values": [{"quantity": "the energy of adding the first molecule", "eV": {"r²SCAN+rVV10": -1.3, "rev-vdW-DF2": -1.07, "optB88-vdW": -1.26, "HSE06-D3(BJ)": -1.36, "ωB97M-V": -1.38}, "agreement": "The slab's 5 methods with dispersion agree on the sign, and span 0.31 eV, or 24% of r²SCAN+rVV10's value."}, {"quantity": "the mean energy of adding a molecule, up to the full layer", "eV": {"r²SCAN+rVV10": -1.17, "rev-vdW-DF2": -1.04, "optB88-vdW": -1.28, "HSE06-D3(BJ)": -1.26, "ωB97M-V": -1.25}, "agreement": "The slab's 5 methods with dispersion agree on the sign, and span 0.24 eV, or 21% of r²SCAN+rVV10's value."}], "structure": {"about": "The full layer as r²SCAN+rVV10 relaxed it, in Å, without the hydrogens on carbon. The vacuum lies along +z.", "cell_in_the_plane": [[10.36, 0.0], [-0.07, 10.7]], "molecules": ["Si 3.20 10.75 16.44; C 6.37 14.40 18.91; C 5.96 12.93 18.91; C 4.87 12.64 17.88; C 4.58 11.15 17.64; O 2.86 12.37 15.83; H 2.63 12.98 16.54; O 1.66 10.67 17.12; H 1.09 11.44 16.98", "Si 10.82 3.68 18.06; C 10.98 1.57 22.49; C 12.20 1.86 21.62; C 11.86 2.07 20.14; C 10.96 3.28 19.86; O 12.37 3.88 17.45; H 12.74 4.77 17.66; O 10.06 5.14 17.94; H 9.73 5.38 17.06", "Si 3.47 7.76 17.92; C 1.31 7.57 22.84; C 2.13 8.42 21.88; C 2.42 7.70 20.57; C 3.19 8.57 19.57; O 2.41 6.51 17.71; H 1.47 6.74 17.84; O 4.90 6.99 17.76; H 5.72 7.41 18.02", "Si 9.05 8.93 18.25; C 5.85 10.68 22.16; C 7.24 10.83 21.55; C 7.44 9.93 20.34; C 8.83 10.08 19.69; O 8.37 7.49 18.64; H 8.91 6.69 18.56; O 10.64 8.61 17.92; H 11.19 9.43 17.73"], "atoms_of_the_face_that_they_are_bonded_to": "Al 3.44 2.55 14.10; O 3.64 10.23 14.88; O 8.32 9.49 16.92; O 10.18 2.50 17.18; O 3.22 8.84 16.69"}, "notes_on_the_results": {"doubts": ["Its first molecule's energy is -1.30 eV in r²SCAN+rVV10, where the separate calculation of its reactions on the clean face gave -0.79, at another site or in another pose or cell."]}, "run_times": ["search for a layer's packing with the learned potential PET-MAD and D3(BJ), 6 runs (129 to 219 atoms): 445 to 1,126 s each on 32 vCPUs (AMD EPYC, Intel Xeon).", "r²SCAN+rVV10 relaxation, with the learned potential PET-MAD choosing the steps, 3 runs (111 to 162 atoms): 16 to 148 s each on 16 vCPUs (AMD EPYC, Intel Xeon).", "r²SCAN+rVV10 single point, with a search for lower electronic states, 8 runs (111 to 196 atoms): 46 to 378 s each on 16 vCPUs (AMD EPYC, Intel Xeon).", "anneals by molecular dynamics, and relaxations with a learned potential, and not DFT, 5 runs (128 to 196 atoms): 144 to 290 s each on one shared H100.", "r²SCAN+rVV10 start of a relaxation, with the learned potential PET-MAD choosing the steps, 25 runs (128 to 196 atoms): 34 to 163 s each on 16 vCPUs (AMD EPYC, Intel Xeon).", "r²SCAN+rVV10 relaxation of a molecule in the DFT code, with the learned potential PET-MAD choosing the steps, 2 runs (3 to 20 atoms): 16 to 125 s each on 8 vCPUs (AMD EPYC, Intel Xeon).", "r²SCAN+rVV10 single point of a molecule in the DFT code, with a search for lower electronic states, 2 runs (3 to 20 atoms): 15 to 53 s each on 8 vCPUs (AMD EPYC).", "search for a layer's weakest molecule with the learned potential PET-MAD and D3(BJ) (183 atoms): 87 s on 16 vCPUs (Intel Xeon).", "rev-vdW-DF2 single point, with a search for lower electronic states, 7 runs (111 to 196 atoms): 28 to 129 s each on 16 vCPUs (AMD EPYC, Intel Xeon).", "optB88-vdW single point, with a search for lower electronic states, 7 runs (111 to 196 atoms): 30 to 131 s each on 16 vCPUs (AMD EPYC, Intel Xeon).", "HSE06-D3(BJ) single point, with a search for lower electronic states (111 atoms): 18 s on one H200.", "ωB97M-V single point, with a search for lower electronic states (111 atoms): 29 s on one H200.", "HSE06-D3(BJ) single point, with a search for lower electronic states, 6 runs (128 to 196 atoms): 155 to 411 s each on 16 vCPUs (AMD EPYC, Intel Xeon).", "ωB97M-V single point, with a search for lower electronic states, 6 runs (128 to 196 atoms): 384 to 1,005 s each on 16 vCPUs (AMD EPYC, Intel Xeon).", "rev-vdW-DF2 single point of a molecule in the DFT code, with a search for lower electronic states, 2 runs (3 to 20 atoms): 15 to 62 s each on 8 vCPUs (AMD EPYC, Intel Xeon).", "optB88-vdW single point of a molecule in the DFT code, with a search for lower electronic states, 2 runs (3 to 20 atoms): 60 to 70 s each on 8 vCPUs (Intel Xeon).", "HSE06-D3(BJ) single point of a molecule in the DFT code, with a search for lower electronic states (20 atoms): 31 s on 16 vCPUs (AMD EPYC).", "ωB97M-V single point of a molecule in the DFT code, with a search for lower electronic states (20 atoms): 107 s on 16 vCPUs (Intel Xeon).", "HSE06-D3(BJ) single point of a molecule in the DFT code, with a search for lower electronic states (3 atoms): 16 s on 8 vCPUs (AMD EPYC).", "ωB97M-V single point of a molecule in the DFT code, with a search for lower electronic states (3 atoms): 190 s on 8 vCPUs (Intel Xeon)."]}